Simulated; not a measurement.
{"formula": "La2PdAu", "space_group": "P2_1/m", "property": "plasma frequency and Fermi velocity", "method": {"name": "r²SCAN", "program": "The DFT code and BoltzTraP2 26.3.1", "known_error": "In our tests on 28 metals, its plasma frequencies missed the measured ones by 13% in the median and were mostly too high, most of all in the magnets Fe and FeSn, at 1.7 and 2.6 times the measured."}, "notes": ["BoltzTraP2 interpolated the bands from 2038 irreducible k-points. The sums over the Fermi surface are at 300 K, without spin–orbit coupling. The plasma frequency is Drude's, unscreened. All electrons are taken to have one mean free path λ, which isn't calculated. Correlations that make electrons heavier are left out."], "values": {"plasma_frequency_eV": 4.09, "rms_fermi_velocity_1e5_m_per_s": 4.3, "resistivity_times_mean_free_path_1e-16_ohm_m2": 13.8, "lowest_plasma_frequency_eV": 3.69, "highest_plasma_frequency_eV": 4.44, "resistivity_times_mean_free_path_along_best_axis_1e-16_ohm_m2": 11.9, "resistivity_times_mean_free_path_along_worst_axis_1e-16_ohm_m2": 17.1}, "structure": {"cell": {"a": 6.075, "b": 4.684, "c": 7.996, "beta": 110.05}, "sites": [["La", "2e", 0.2266, 0.25, 0.4356], ["La", "2e", 0.2342, 0.25, 0.9275], ["Pd", "2e", 0.6738, 0.25, 0.2943], ["Au", "2e", 0.6764, 0.25, 0.7932]], "relaxed_in": "r²SCAN", "starting_structure": "a calculated one from the Alexandria database"}, "ground_state": {"method": "r²SCAN", "program": "dft", "energy_above_hull_meV_per_atom": 8, "magnetic_order": "none"}, "notes_on_the_results": {"notes": ["The plasma frequency is 4.44 eV along b, 4.09 at 3° from the normal to the bc plane and 3.69 at 3° from c, with a root mean square of 4.09. On their own k-mesh, these sums have 0.92 states per eV and atom at the Fermi level.", "The resistivity times λ is 11.9 × 10⁻¹⁶ Ω m² along b, 13.3 normal to the bc plane and 17.1 along c, with a harmonic mean of 13.8."]}, "run_times": {"this_property": ["r²SCAN single point with band energies, 8 runs (8 atoms, 210 k-points): from 13 s (bands at 104 k-points) to 38 s (bands at 1,019 k-points) on 16 vCPUs (AMD EPYC), summing to 3.3 min.", "BoltzTraP2, band interpolation and Boltzmann transport, 4 runs (8 atoms, 6 bands): from 5 s (104 irreducible k-points) to 26 s (2,038 irreducible k-points) on 4 vCPUs (AMD EPYC), summing to 45 s.", "Together these used 55 vCPU-minutes."]}}